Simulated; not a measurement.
{"formula": "As2Te3", "space_group": "C2/m", "property": "lattice thermal conductivity", "of": {"temperature_K": 300}, "method": {"name": "the phonons' Boltzmann equation with three-phonon, four-phonon and isotope scattering, and wave-like tunnelling between branches, on forces from r²SCAN+rVV10", "program": "The DFT code, phono3py 4.13 and FourPhonon 1.3, with our own scripts for the force constants", "known_error": "In our test of r²SCAN+rVV10 near 300 K on 14 crystals of layers or chains, and none of molecules, it was typically a factor of 1.4 from the measured value, and mostly too high."}, "notes": ["The conductivity is a mean over directions, for the perfect lattice as it is at 0 K, whether or not that survives to this temperature.", "Across weak bonds the value is the least sure: in three layered crystals, other random supercells moved it by 11 to 24%, and the ratio of the best direction to the worst by up to 37%.", "The strongest bonds set the cubic forces' share, which says little of a loosely held atom.", "The carriers' medians are weighted by the heat that each mode carries, and that of the free path needn't be the product of the other two. These medians follow whichever modes still carry the heat, so more scattering can raise them.", "The carriers' speed along a direction is only its part that way, and the figures that name no direction are of the mean.", "Branches are counted from the lowest at each wavevector.", "The phonons' mesh has 1,050 wavevectors, and a listed mode's share of the heat is that of all its equivalent wavevectors together. The modes nearest Γ also stand for the longer waves that the mesh misses, so their shares, and those of the lowest frequencies, depend on the mesh.", "Tunnelling between branches is in the conductivity, and is left out of the shares of the heat and of the medians. Tunnelling isn't calculated again for any figure in grains, with one isotope or without four-phonon scattering.", "The grains' walls are taken to scatter every phonon.", "Wavevectors q are in the reciprocal axes of the conventional cell.", "The values leave out spin–orbit coupling.", "The remaining notes are on the crystal's structure and ground state.", "Without spin–orbit coupling, a narrow gap in r²SCAN+rVV10 of a compound of Sb, Te, Hg or Tl can be too wide as well as too narrow.", "With spin–orbit coupling a gap in r²SCAN+rVV10 is usually too narrow, so it needn't be nearer the real one than the gap without."], "caution": "Some of these results are doubtful; see the notes after them.", "structure": {"cell": {"a": 14.626, "b": 4.022, "c": 9.992, "beta": 94.76}, "sites": [["As", "4i", 0.1181, 0, 0.4388], ["As", "4i", 0.2951, 0, 0.8587], ["Te", "4i", 0.1284, 0, 0.9681], ["Te", "4i", 0.2787, 0, 0.336], ["Te", "4i", 0.4649, 0, 0.7119]], "relaxed_in": "r²SCAN+rVV10", "starting_structure": "a measured one from the Crystallography Open Database"}, "values": {"conductivity_W_per_m_K": 1.3, "conductivity_by_axis_W_per_m_K": {"a": 0.57, "b": 2.3, "c": 0.96}, "principal_conductivities_W_per_m_K": [0.54, 0.98, 2.3], "isotopically_pure_conductivity_W_per_m_K": 1.3, "conductivity_in_100_nm_grains_W_per_m_K": 1.0, "lattice_thermal_diffusivity_mm2_per_s": 0.91, "isochoric_heat_capacity_MJ_per_m3_K": 1.38, "heat_carriers": {"median_free_path_nm": 10, "median_speed_km_per_s": 1.4, "median_lifetime_ps": 7.9, "percent_of_heat_capacity_that_carries_half_the_heat": 2.3}, "heat_carriers_along_the_best_direction": {"median_speed_km_per_s": 1.2, "median_lifetime_ps": 5.3, "percent_of_heat_capacity_that_carries_half_the_heat": 3.0}, "heat_carriers_along_the_worst_direction": {"median_speed_km_per_s": 1.0, "median_lifetime_ps": 23, "percent_of_heat_capacity_that_carries_half_the_heat": 0.19}, "frequency_below_which_heat_is_carried_cm-1": {"50%": 32, "90%": 106}, "percent_of_heat_by_frequency_cm-1": {"0 to 20": 28, "20 to 40": 30, "40 to 60": 18, "60 to 80": 10, "80 to 100": 4, "100 to 120": 3, "120 to 140": 2, "140 to 160": 3, "over 160": 2}, "percent_of_heat_by_branch": {"1": 23, "2": 19, "3": 20, "4": 4, "5": 4, "6": 4, "7 to 30": 26}, "modes_that_carry_the_most_heat": [{"branch": 3, "at": "q = (1/5, 1/15, 0)", "equivalent_wavevectors": 4, "frequency_cm-1": 22, "speed_km_per_s": 3.3, "lifetime_ps": 25, "percent_of_heat": 2.3}, {"branch": 3, "at": "q = (0, 1/15, 0)", "equivalent_wavevectors": 2, "frequency_cm-1": 20, "speed_km_per_s": 3.5, "lifetime_ps": 35, "percent_of_heat": 2.2}, {"branch": 3, "at": "q = (1/5, 0, 0)", "equivalent_wavevectors": 2, "frequency_cm-1": 12, "speed_km_per_s": 2.6, "lifetime_ps": 76, "percent_of_heat": 2.0}, {"branch": 1, "at": "q = (1/5, 0, 0)", "equivalent_wavevectors": 2, "frequency_cm-1": 6, "speed_km_per_s": 1.7, "lifetime_ps": 110, "percent_of_heat": 1.2}, {"branch": 1, "at": "q = (1/5, 1/15, 0)", "equivalent_wavevectors": 4, "frequency_cm-1": 12, "speed_km_per_s": 1.8, "lifetime_ps": 44, "percent_of_heat": 1.2}, {"branch": 1, "at": "q = (0, 1/15, 1/7)", "equivalent_wavevectors": 4, "frequency_cm-1": 10, "speed_km_per_s": 1.6, "lifetime_ps": 49, "percent_of_heat": 1.0}, {"branch": 3, "at": "q = (1/5, 1/15, −1/7)", "equivalent_wavevectors": 4, "frequency_cm-1": 25, "speed_km_per_s": 3.0, "lifetime_ps": 16, "percent_of_heat": 1.0}, {"branch": 1, "at": "q = (1/5, 1/15, −1/7)", "equivalent_wavevectors": 4, "frequency_cm-1": 13, "speed_km_per_s": 2.1, "lifetime_ps": 31, "percent_of_heat": 1.0}], "heat_capacity_weighted_anharmonic_linewidth_percent_of_frequency": 2.8, "cubic_forces_at_classical_thermal_displacements_percent_of_harmonic": 20, "four_phonon_percent_of_heat_carrying_phonons_scattering": 10, "tunnelling_percent_of_conductivity": 11}, "measured": ["Measured: thermal conductivity 0.025 W/(cm K) (300 K, lattice part).", "Measured: thermal conductivity 2.5 W/(m K) (298 K).", "Measured: thermal conductivity 0.025 W/(cm K), or 2.5 W/(m K) (300 K, lattice part)."], "ground_state": {"method": "r²SCAN+rVV10", "program": "dft", "energy_above_hull_meV_per_atom": 0, "magnetic_order": "none"}, "notes_on_the_results": {"notes": ["The force constants were fitted to the forces in 142 randomly displaced supercells, without the long-range forces of Born charges, which couldn't be calculated.", "The direction of the lowest principal value lies 11° from the normal to b and c.", "The conductivity would be 11% higher without four-phonon scattering, and 3% lower in the relaxation-time approximation.", "Our own correction for the longest sound waves, which phono3py's mesh samples poorly, gives 8% of the conductivity.", "A separate calculation of its harmonic spectrum, by frozen waves, found no imaginary mode at its own wavevectors."]}, "run_times": {"this_property": ["Drawing of randomly displaced supercells: 1 s on 4 vCPUs (AMD EPYC).", "r²SCAN+rVV10 single point, 146 runs: from 19 s (30 atoms, 2×2×2 k-mesh) to 2.0 min (50 atoms, 18 k-points) on 16 vCPUs (AMD EPYC), summing to 1.8 h.", "r²SCAN DFPT permittivity and Born charges with their ground state (10 atoms, 120 k-points, 864-point k-mesh for the field's response in a reduced basis): 17 min on 16 vCPUs (Intel Xeon).", "r²SCAN DFPT permittivity and Born charges with their ground state (10 atoms, 576 k-points, 3,744-point k-mesh for the field's response in a reduced basis): 48 min on 32 vCPUs (Intel Xeon).", "phono3py and FourPhonon, phonon Boltzmann transport with three-phonon scattering and randomly sampled four-phonon processes, after a fit of force constants to given forces (10 atoms, 1,050 three-phonon q-points): 5.6 min on 16 vCPUs (AMD EPYC).", "Together these used 61 vCPU-hours."]}}